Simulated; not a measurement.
{"formula": "Ti2Pd8Sb", "space_group": "C2/m", "property": "optical response and colour of a metal", "method": {"name": "r²SCAN", "program": "dft", "known_error": "In our tests on 21 metals, its reflectance near 633 nm missed the measured one by 4 percentage points in the median, but by 19 to 28 in copper, TiN and AuAl₂, and in an earlier test by 38 in VN."}, "notes": ["The spectrum is that of independent particles, without local fields or spin–orbit coupling. The free electrons' damping isn't calculated, but taken as 0.1 eV. The transitions between bands are smeared by 0.1 eV, and their lifetimes, which would smooth peaks and dips, are left out.", "A reflectance is a flat surface's at normal incidence, and the colour is that of its mirror reflection in daylight. They and ε are means over polarisations. The film is free-standing and has that mean ε, and the sunlight is AM1.5G. The sphere is far smaller than the wavelength, and a value for a range is a mean over photon energy.", "The lowest plasmon is taken as the first energy at which ε₁ rises through zero with an ε₂ under 2, or under 5 if that zero is sharp."], "structure": {"cell": {"a": 14.099, "b": 4.025, "c": 6.264, "beta": 105.77}, "sites": [["Ti", "4i", 0.2837, 0, 0.3398], ["Pd", "4i", 0.0987, 0, 0.465], ["Pd", "4i", 0.1796, 0, 0.9204], ["Pd", "4i", 0.3431, 0, 0.7767], ["Pd", "4i", 0.4569, 0, 0.2649], ["Sb", "2a", 0, 0, 0]], "relaxed_in": "r²SCAN", "starting_structure": "a calculated one from the Alexandria database"}, "values": {"unscreened_plasma_energy_of_free_electrons_eV": 3.13, "least_unscreened_plasma_energy_over_polarisations_eV": 2.52, "polarisation_of_plasmon_and_onset": "in the direction in which the crystal conducts best", "lowest_plasmon_eV": null, "interband_onset_eV": null, "reflectance_percent": {"450 nm": 57, "550 nm": 57, "633 nm": 56, "650 nm": 56}, "permittivity_at_633_nm": {"ε1": 2.7, "ε2": 25}, "interband_ε2": {"0.5 eV": 93, "0.75 eV": 64, "1 eV": 42, "1.25 eV": 33, "1.5 eV": 27, "2 eV": 25, "3 eV": 19, "5 eV": 7.1}, "colour_CIELAB": {"L*": 80, "a*": 0, "b*": -1, "C*": 1}, "sunlight_absorbed_by_an_opaque_piece_percent": 39, "daylight_through_a_10_nm_film_percent": 18, "width_of_hyperbolic_range_eV": 0.0, "absorption_of_a_small_sphere_in_water_um2_per_um3": {"400 to 700 nm": 12, "700 to 1350 nm": 4.7}, "mean_interband_ε2_from_800_to_2500_nm": 49}, "ground_state": {"method": "r²SCAN", "program": "dft", "energy_above_hull_meV_per_atom": 72, "magnetic_order": "none"}, "notes_on_the_results": {"notes": ["The free electrons' plasma energy is 3.13 eV (3.7 along b, 3.1 at 8° from c and 2.5 nearly perpendicular to the bc plane). The plasmon is given for light polarised in the direction in which the crystal conducts best. That polarisation's ε₁ first rises through zero at 1.54 eV, but with an ε₂ of 25 that is too damped to count as a plasmon. That polarisation has no plasmon up to 24 eV.", "For light polarised in the direction in which the crystal conducts best, the ε₂ of the transitions between bands is already over 1 at 0.3 eV, the lowest energy that is looked at, so no onset is given.", "At 633 nm, depending on the polarisation, the reflectance runs from 54 to 57%, a contrast of 3 points.", "The absorption of a small sphere of it in water has no strong, clear peak between 0.5 and 5 eV, but rises to 75 μm² per μm³ by 5 eV. The sphere's plasmon needs ε₁ near −3.5 and a small ε₂.", "From 2.17 eV to 2.66 eV, ε₁ is negative for one polarisation and positive for another, and that is the widest of several such stretches. But to count as hyperbolic it has to be larger in size than ε₂ in both, and no such range is 0.05 eV wide. Within that stretch it comes nearest at 2.48 eV, where ε is −4.3 + 23i along b and 2.3 + 23i perpendicular to the ab plane."]}, "run_times": {"this_property": ["r²SCAN single point with independent-particle optics (11 atoms, 392 k-points, 196-point k-mesh for the optics, 195 bands, k·p interpolation between the k-points): 47 s on 16 vCPUs (AMD EPYC)."]}}